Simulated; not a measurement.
{"formula": "ScHf3Ni2", "space_group": "Pmc2_1", "property": "electric field gradients and quadrupole couplings", "method": {"name": "r²SCAN", "program": "our DFT code", "known_error": "In our tests on 74 crystals, 83 quadrupole couplings of various elements lay typically 10% from the measured ones, and within 25% four times in five, though small ones can be far off."}, "notes": ["The gradients are for atoms at rest. Vzz is the tensor's principal value of largest size. A coupling is the size of eQVzz/h, for the isotope's tabulated quadrupole moment Q (Stone, IAEA, INDC(NDS)-0833, 2021). A site's number counts its element's sites in the structure's order.", "Spin–orbit coupling is left out, which can move the gradients at and beside Hf. In our tests it moved some heavy elements' by next to nothing, and Bi's in Bi₂Se₃ by over half."], "caution": "Some of these results are doubtful; see the notes after them.", "values": {"sites": {"Sc": {"Vzz_1e21_V_per_m2": -1.48, "asymmetry": 0.26, "Vzz_axis": "at 32° to its shortest bond (to Ni)", "isotope": "45Sc", "quadrupole_coupling_size_MHz": 7.85, "highest_NQR_line_MHz": 1.67}, "Hf1": {"Vzz_1e21_V_per_m2": 13.4, "asymmetry": 0.23, "isotope": "177Hf", "quadrupole_coupling_size_MHz": 1095, "highest_NQR_line_MHz": 233}, "Hf2": {"Vzz_1e21_V_per_m2": 12.4, "asymmetry": 0.37, "isotope": "177Hf", "quadrupole_coupling_size_MHz": 1011, "highest_NQR_line_MHz": 214}, "Hf3": {"Vzz_1e21_V_per_m2": -10.3, "asymmetry": 0.16, "isotope": "177Hf", "quadrupole_coupling_size_MHz": 838, "highest_NQR_line_MHz": 179}, "Ni1": {"Vzz_1e21_V_per_m2": 3.07, "asymmetry": 0.5, "isotope": "61Ni", "quadrupole_coupling_size_MHz": 12.0, "highest_NQR_line_MHz": 6.26}, "Ni2": {"Vzz_1e21_V_per_m2": 3.71, "asymmetry": 0.1, "isotope": "61Ni", "quadrupole_coupling_size_MHz": 14.5, "highest_NQR_line_MHz": 7.28}}}, "structure": {"cell": {"a": 4.465, "b": 7.745, "c": 6.326}, "sites": [["Sc", "2a", 0, 0.0742, 0], ["Hf", "2a", 0, 0.3337, 0.3644], ["Hf", "2b", 0.5, 0.1621, 0.6672], ["Hf", "2b", 0.5, 0.4261, 0.0286], ["Ni", "2a", 0, 0.3435, 0.7608], ["Ni", "2b", 0.5, 0.1635, 0.2704]], "relaxed_in": "r²SCAN", "starting_structure": "a calculated one from the Alexandria database"}, "ground_state": {"method": "r²SCAN", "program": "our DFT code", "energy_above_hull_meV_per_atom": 5, "magnetic_order": "none"}, "notes_on_the_results": {"notes": ["The gradient at Ni1 and Ni2 is less sure than the known error says. In our repeats of gradients over 0.3 × 10²¹ V/m² that passed our other checks, our DFT code's and VASP's sizes differed by over a quarter at 17 of 48 sites of Ni and 12 of 44 of Ir, against 4% of all others.", "At Hf1, Hf2, Hf3, Ni1 and Ni2, a coarser mesh of k-points may change the gradient by up to a quarter, or by 0.04 × 10²¹ V/m² where it is small."]}, "run_times": {"this_property": ["Our DFT code, r²SCAN single point with electric field gradients, 2 runs (12 atoms): 67 s (420 k-points) and 1.8 min (840 k-points) on 16 vCPUs (Intel Xeon)."]}}